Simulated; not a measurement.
{"material": "RuAl(110) on CaO(001) (rock salt structure)", "family": "metal films on oxides and halides", "design": {"metal": "RuAl(110)", "substrate": "CaO(001)"}, "interface": "RuAl(110) on CaO(001) (rock salt structure)", "metal_structure": "caesium chloride", "model": "A clean film on a clean face, at 0 K. It is strained to a common cell with at least six of its atoms to a layer, and never to a smaller one or a multiple of that, even where the two lattices match, so it usually meets the face at many different sites. The work of adhesion is the work to part them, or twice the metal's surface energy if that is less. The contact angle follows from it by the Young–Dupré equation.", "method": "r²SCAN+rVV10 with PAW at 450 eV, in the DFT code. The learned potential PET-MAD searched for the face's reconstruction and the film's placing, and DFT relaxed the lowest that it found, with the ceramic's lower half held and the film's outer layers rigid. There is no dipole correction. Each material's crystal and surface energy, and an insulator's band edges, were calculated once beforehand, and aren't among this design's timed runs.", "check_against_measurements": {"summary": "The work of adhesion was compared with published wetting, mostly read at second hand (Harding 1970, Ogino 1973, Li 1992, Gladkikh 2015, and others). Nearly all is of liquid drops, whose works were divided by 0.78, the median ratio of the liquids' measured tensions to the calculated surface energies. On 46 pairs, changes were 0.73 J/m² off, against 0.84 for predicting none, but changes of substrate alone were no better than predicting none, and Fe, Co and Ni on silica came out about 1 J/m² too low. So the least change is supported only for a change of metal. A single contact angle, fitted to all pairs, does better, at 0.60. Pairs that reacted in the laboratory were left out, though some are allowed here, such as Ti on MgO. The angle was not scored, and the height and the barrier are unchecked. Three pairs that were found later, on Y₂O₃ and BaTiO₃, were missed by 0.4 to 0.6 J/m², and leave those figures nearly as they are. Only 16 of the listed crystals were compared, so the rest are unchecked, as are films of Sb, Bi and compounds.", "properties": {"work of adhesion": {"bar": "missed, with an error in a change of 0.73 J/m² where at most 0.45 was allowed, and 73% of signs right where 80% were needed", "least_change_taken_as_resolved": "0.8 J/m²"}}, "failed": {"a work of adhesion's change between two substrates": "an error in a change of 0.68 J/m², against a bar of 0.45 and 0.60 for predicting no change"}}, "warnings": ["The film is perfectly ordered, and none of its elements is let gather at a face. Its contact angle is only formal."], "work_of_adhesion_J_per_m2": 1.18, "work_to_part_J_per_m2": 1.18, "work_to_part_before_sides_relax_J_per_m2": 1.88, "work_to_part_by_PET_MAD_J_per_m2": 0.79, "given_back_as_sides_relax_J_per_m2": {"film": 0.53, "ceramic": 0.17}, "contact_angle_degrees": 124, "metal_surface_energy_J_per_m2": 2.7, "ceramic_surface_energy_mean_of_both_faces_J_per_m2": 0.93, "first_layer_above_highest_ceramic_atom_angstrom": 2.45, "first_layer_to_nearest_ceramic_atom": {"Al–Ca": {"least_angstrom": 2.88, "mean_angstrom": 3.03, "film_atoms": 8, "film_atoms_near_the_least": 8, "near_means_within_angstrom": 0.35}, "Al–O": {"least_angstrom": 1.86, "mean_angstrom": 2.88, "film_atoms": 8, "film_atoms_near_the_least": 3, "near_means_within_angstrom": 0.35}, "Ru–Ca": {"least_angstrom": 2.88, "mean_angstrom": 3.08, "film_atoms": 8, "film_atoms_near_the_least": 6, "near_means_within_angstrom": 0.35}, "Ru–O": {"least_angstrom": 2.42, "mean_angstrom": 3.07, "film_atoms": 8, "film_atoms_near_the_least": 4, "near_means_within_angstrom": 0.35}}, "in_the_top_angstrom_of_a_cell_of_the_bare_face": "1 Ca and 1 O", "area_angstrom2": 102.8, "film_principal_strains": [0.0428, -0.0168], "angle_as_laid_between_film_shortest_in_plane_bond_and_face_shortest_repeat_degrees": 24.4, "k_mesh": [4, 2, 1], "electron_barrier_with_HSE06_edges_eV": 2.26, "ceramic_HSE06_gap_on_its_mesh_eV": 5.31, "barrier_range_over_the_middle_atoms_eV": 0.63, "barrier_definition": "The bulk's HSE06 conduction edge, lined up on the electrostatic potential at the slab's middle atoms, less the slab's r²SCAN+rVV10 Fermi level. The range is the span of those atoms' line-ups. That span is between single sites of a thin, relaxed slab, and isn't the mean's error. In 173 test designs the innermost atoms alone moved the mean by at most about 0.25 eV.", "bulk_HSE06_and_r2SCAN_edges_seconds_on_16_CPUs": 8, "crystals": ["RuAl is indexed in Pm-3m, with a = 2.977 Å, as DFT relaxed it. It started from the Crystallography Open Database's entry 1527371, which PET-MAD relaxed first."], "structure_relaxed_by_PET_MAD": {"cell_angstrom": [[3.38, 6.76, 0.0], [-13.519, 3.38, 0.0], [0.0, 0.0, 27.165]], "elements": ["Ca", "Ca", "Ca", "Ca", "Ca", "Ca", "Ca", "Ca", "Ca", "O", "O", "O", "O", "O", "O", "O", "O", "O", "Ca", "Ca", "Ca", "Ca", "Ca", "Ca", "Ca", "Ca", "Ca", "O", "O", "O", "O", "O", "O", "O", "O", "O", "Ca", "Ca", "Ca", "Ca", "Ca", "Ca", "Ca", "Ca", "Ca", "O", "O", "O", "O", "O", "O", "O", "O", "O", "Ca", "Ca", "Ca", "Ca", "Ca", "Ca", "Ca", "Ca", "Ca", "O", "O", "O", "O", "O", "O", "O", "O", "O", "Al", "Al", "Al", "Al", "Al", "Al", "Al", "Al", "Ru", "Ru", "Ru", "Ru", "Ru", "Ru", "Ru", "Ru", "Al", "Al", "Al", "Al", "Al", "Al", "Al", "Al", "Ru", "Ru", "Ru", "Ru", "Ru", "Ru", "Ru", "Ru", "Al", "Al", "Al", "Al", "Al", "Al", "Al", "Al", "Ru", "Ru", "Ru", "Ru", "Ru", "Ru", "Ru", "Ru", "Al", "Al", "Al", "Al", "Al", "Al", "Al", "Al", "Ru", "Ru", "Ru", "Ru", "Ru", "Ru", "Ru", "Ru"], "positions_angstrom": [[-8.45, 5.069, 5.5], [-8.45, 8.449, 5.5], [-5.07, 5.069, 5.5], [-5.07, 8.449, 5.5], [-1.69, 5.069, 5.5], [-5.07, 1.689, 5.5], [-11.829, 5.069, 5.5], [1.69, 5.069, 5.5], [-1.69, 1.689, 5.5], [-10.139, 6.759, 5.522], [-10.139, 10.139, 5.522], [-6.76, 6.759, 5.522], [-10.139, 3.379, 5.522], [-3.38, 6.759, 5.522], [-6.76, 3.379, 5.522], [0.0, 3.379, 5.522], [0.0, 6.759, 5.522], [-3.38, 3.379, 5.522], [-10.139, 3.38, 7.859], [-10.139, 6.76, 7.859], [-6.76, 3.38, 7.859], [-6.76, 6.76, 7.859], [-3.38, 3.38, 7.859], [-3.38, 6.76, 7.859], [0.0, 0.0, 7.859], [0.0, 3.38, 7.859], [0.0, 6.76, 7.859], [-8.45, 5.07, 7.859], [-8.45, 8.45, 7.859], [-5.07, 5.07, 7.859], [-5.07, 8.45, 7.859], [-1.69, 5.07, 7.859], [-5.07, 1.69, 7.859], [-11.829, 5.07, 7.859], [1.69, 5.07, 7.859], [-1.69, 1.69, 7.859], [-8.449, 5.069, 10.296], [-8.457, 8.438, 10.276], [-5.058, 5.072, 10.223], [-5.06, 8.462, 10.279], [-1.686, 5.064, 10.261], [-5.06, 1.681, 10.252], [-11.841, 5.066, 10.223], [1.68, 5.077, 10.253], [-1.693, 1.694, 10.261], [-10.115, 6.764, 10.287], [3.372, 6.746, 10.268], [-6.772, 6.789, 10.332], [-10.128, 3.352, 10.333], [-3.371, 6.775, 10.269], [-6.783, 3.378, 10.288], [-0.027, 3.393, 10.274], [0.001, 6.76, 10.293], [-3.352, 3.368, 10.274], [-10.258, 3.434, 12.74], [-10.297, 6.774, 12.674], [-6.597, 3.366, 12.675], [-6.64, 6.706, 12.739], [-3.375, 3.382, 12.68], [-3.312, 6.695, 12.661], [-13.584, 3.442, 12.663], [-0.004, 3.376, 12.683], [0.001, 6.759, 12.71], [-8.449, 5.072, 12.799], [-8.508, 8.386, 12.889], [-5.031, 5.07, 12.461], [-5.008, 8.515, 12.885], [-1.697, 5.034, 12.742], [-5.077, 1.635, 12.606], [-11.864, 5.071, 12.462], [1.701, 5.124, 12.608], [-1.681, 1.724, 12.745], [-8.674, 8.279, 14.795], [-9.305, 10.976, 15.48], [-13.518, 10.139, 15.566], [-9.752, 13.909, 15.562], [-13.902, 13.128, 15.562], [-18.361, 12.0, 14.792], [-14.346, 16.067, 15.48], [-5.066, 11.831, 14.662], [-6.646, 6.895, 15.59], [-6.868, 10.003, 15.592], [-11.232, 8.89, 15.238], [-7.215, 12.85, 15.61], [-11.644, 11.969, 15.078], [-15.808, 11.388, 15.242], [-12.012, 15.067, 15.08], [-16.442, 14.184, 15.608], [-6.76, 8.448, 17.547], [-7.265, 11.334, 17.608], [-11.388, 10.52, 17.356], [-7.688, 14.425, 17.522], [-11.828, 13.518, 17.352], [-15.967, 12.612, 17.524], [-15.647, 9.756, 17.358], [-16.393, 15.703, 17.606], [-5.403, 13.257, 17.175], [-9.12, 9.38, 17.41], [-13.368, 8.651, 17.518], [-9.55, 12.416, 17.492], [-13.667, 11.625, 17.519], [-17.916, 10.896, 17.413], [-14.107, 14.62, 17.491], [-4.734, 10.396, 17.172], [-8.87, 8.024, 19.56], [-9.293, 10.982, 19.56], [-13.517, 10.137, 19.56], [-9.715, 13.939, 19.56], [-13.94, 13.094, 19.56], [-18.165, 12.249, 19.56], [-14.362, 16.052, 19.56], [-5.068, 11.827, 19.56], [-6.547, 6.968, 19.56], [-6.969, 9.926, 19.56], [-11.194, 9.081, 19.56], [-7.392, 12.883, 19.56], [-11.616, 12.038, 19.56], [-15.841, 11.193, 19.56], [-12.039, 14.995, 19.56], [-16.264, 14.15, 19.56], [-6.758, 8.447, 21.665], [-7.18, 11.404, 21.665], [-11.405, 10.559, 21.665], [-7.603, 14.362, 21.665], [-11.828, 13.517, 21.665], [-16.052, 12.672, 21.665], [-15.63, 9.714, 21.665], [-16.475, 15.629, 21.665], [-5.279, 13.305, 21.665], [-9.081, 9.503, 21.665], [-13.306, 8.658, 21.665], [-9.504, 12.46, 21.665], [-13.729, 11.615, 21.665], [-17.953, 10.77, 21.665], [-14.151, 14.573, 21.665], [-4.857, 10.348, 21.665]]}, "structure_relaxed_by_DFT": {"cell_angstrom": [[3.38, 6.76, 0.0], [-13.519, 3.38, 0.0], [0.0, 0.0, 27.165]], "elements": ["Ca", "Ca", "Ca", "Ca", "Ca", "Ca", "Ca", "Ca", "Ca", "O", "O", "O", "O", "O", "O", "O", "O", "O", "Ca", "Ca", "Ca", "Ca", "Ca", "Ca", "Ca", "Ca", "Ca", "O", "O", "O", "O", "O", "O", "O", "O", "O", "Ca", "Ca", "Ca", "Ca", "Ca", "Ca", "Ca", "Ca", "Ca", "O", "O", "O", "O", "O", "O", "O", "O", "O", "Ca", "Ca", "Ca", "Ca", "Ca", "Ca", "Ca", "Ca", "Ca", "O", "O", "O", "O", "O", "O", "O", "O", "O", "Al", "Al", "Al", "Al", "Al", "Al", "Al", "Al", "Ru", "Ru", "Ru", "Ru", "Ru", "Ru", "Ru", "Ru", "Al", "Al", "Al", "Al", "Al", "Al", "Al", "Al", "Ru", "Ru", "Ru", "Ru", "Ru", "Ru", "Ru", "Ru", "Al", "Al", "Al", "Al", "Al", "Al", "Al", "Al", "Ru", "Ru", "Ru", "Ru", "Ru", "Ru", "Ru", "Ru", "Al", "Al", "Al", "Al", "Al", "Al", "Al", "Al", "Ru", "Ru", "Ru", "Ru", "Ru", "Ru", "Ru", "Ru"], "positions_angstrom": [[-8.45, 5.069, 5.5], [-8.45, 8.449, 5.5], [-5.07, 5.069, 5.5], [-5.07, 8.449, 5.5], [-1.69, 5.069, 5.5], [-5.07, 1.689, 5.5], [-11.829, 5.069, 5.5], [1.69, 5.069, 5.5], [-1.69, 1.689, 5.5], [-10.139, 6.759, 5.522], [-10.139, 10.139, 5.522], [-6.76, 6.759, 5.522], [-10.139, 3.379, 5.522], [-3.38, 6.759, 5.522], [-6.76, 3.379, 5.522], [0.0, 3.379, 5.522], [0.0, 6.759, 5.522], [-3.38, 3.379, 5.522], [-10.139, 3.38, 7.859], [-10.139, 6.76, 7.859], [-6.76, 3.38, 7.859], [-6.76, 6.76, 7.859], [-3.38, 3.38, 7.859], [-3.38, 6.76, 7.859], [0.0, 0.0, 7.859], [0.0, 3.38, 7.859], [0.0, 6.76, 7.859], [-8.45, 5.07, 7.859], [-8.45, 8.45, 7.859], [-5.07, 5.07, 7.859], [-5.07, 8.45, 7.859], [-1.69, 5.07, 7.859], [-5.07, 1.69, 7.859], [-11.829, 5.07, 7.859], [1.69, 5.07, 7.859], [-1.69, 1.69, 7.859], [-8.449, 5.069, 10.287], [-8.46, 8.437, 10.273], [-5.056, 5.073, 10.21], [-5.058, 8.461, 10.273], [-1.684, 5.064, 10.246], [-5.059, 1.681, 10.241], [-11.842, 5.066, 10.21], [1.68, 5.078, 10.241], [-1.695, 1.695, 10.246], [-10.119, 6.76, 10.273], [3.372, 6.745, 10.252], [-6.77, 6.787, 10.316], [-10.129, 3.352, 10.316], [-3.372, 6.773, 10.252], [-6.779, 3.379, 10.273], [-0.02, 3.392, 10.254], [-0.0, 6.759, 10.276], [-3.359, 3.367, 10.254], [-10.259, 3.423, 12.71], [-10.297, 6.763, 12.639], [-6.601, 3.376, 12.639], [-6.639, 6.715, 12.71], [-3.372, 3.375, 12.635], [-3.31, 6.692, 12.617], [-13.589, 3.446, 12.617], [-0.007, 3.383, 12.635], [0.0, 6.759, 12.674], [-8.449, 5.069, 12.772], [-8.529, 8.385, 12.842], [-5.029, 5.069, 12.44], [-4.99, 8.512, 12.841], [-1.693, 5.035, 12.682], [-5.086, 1.636, 12.587], [-11.87, 5.068, 12.44], [1.707, 5.122, 12.586], [-1.686, 1.723, 12.681], [-8.667, 8.293, 14.756], [-9.29, 10.953, 15.467], [-13.518, 10.138, 15.548], [-9.773, 13.879, 15.547], [-13.884, 13.157, 15.547], [-18.37, 11.982, 14.755], [-14.365, 16.084, 15.467], [-5.07, 11.829, 14.629], [-6.68, 6.892, 15.585], [-6.835, 10.004, 15.587], [-11.263, 8.843, 15.198], [-7.189, 12.849, 15.597], [-11.641, 11.956, 15.09], [-15.774, 11.433, 15.197], [-12.016, 15.08, 15.088], [-16.468, 14.188, 15.598], [-6.76, 8.447, 17.546], [-7.302, 11.332, 17.597], [-11.395, 10.504, 17.334], [-7.703, 14.416, 17.51], [-11.829, 13.518, 17.34], [-15.954, 12.62, 17.51], [-15.642, 9.772, 17.334], [-16.356, 15.705, 17.597], [-5.387, 13.224, 17.145], [-9.127, 9.366, 17.379], [-13.372, 8.646, 17.49], [-9.56, 12.403, 17.466], [-13.665, 11.63, 17.49], [-17.91, 10.911, 17.378], [-14.098, 14.634, 17.466], [-4.751, 10.432, 17.141], [-8.871, 8.026, 19.521], [-9.294, 10.983, 19.521], [-13.519, 10.138, 19.521], [-9.716, 13.94, 19.521], [-13.941, 13.096, 19.521], [-18.166, 12.251, 19.521], [-14.364, 16.053, 19.521], [-5.069, 11.828, 19.521], [-6.548, 6.97, 19.521], [-6.97, 9.927, 19.521], [-11.195, 9.082, 19.521], [-7.393, 12.884, 19.521], [-11.618, 12.039, 19.521], [-15.842, 11.194, 19.521], [-12.04, 14.997, 19.521], [-16.265, 14.152, 19.521], [-6.759, 8.448, 21.626], [-7.182, 11.406, 21.626], [-11.406, 10.561, 21.626], [-7.604, 14.363, 21.626], [-11.829, 13.518, 21.626], [-16.054, 12.673, 21.626], [-15.631, 9.716, 21.626], [-16.476, 15.63, 21.626], [-5.28, 13.307, 21.626], [-9.083, 9.504, 21.626], [-13.307, 8.66, 21.626], [-9.505, 12.462, 21.626], [-13.73, 11.617, 21.626], [-17.955, 10.772, 21.626], [-14.152, 14.574, 21.626], [-4.858, 10.349, 21.626]]}, "notes_on_the_results": {"warnings": ["The ceramic's top, from which the height is taken, is at its highest O, and 0.22 Å above the bare face's. Of the atoms in its outer 1 Å, 3 of 9 O have risen by 0.18 to 0.25 Å and 2 of 9 O have sunk by 0.16 Å. The rest have kept their heights within 0.1 Å."]}, "run_times": ["search of a film's placings with PET-MAD (136 atoms): 121 s on 16 vCPUs (AMD EPYC).", "r²SCAN+rVV10 relaxation of a slab, 5 runs (64 to 136 atoms): 49 to 467 s each on 16 vCPUs (AMD EPYC, Intel Xeon).", "r²SCAN+rVV10 levels of a slab (136 atoms): 124 s on 16 vCPUs (AMD EPYC)."]}